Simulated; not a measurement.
{"formula": "SrMnF6", "space_group": "R-3", "property": "orbital make-up of the electronic states", "method": {"name": "r²SCAN+U (U = 1.7 eV on Mn), with Löwdin's projections of the states", "program": "our DFT code", "known_error": "In our tests on eleven compounds of Cr to Ni, VASP's U, which acts on other orbitals than our DFT code's, gave the d states 1 to 9 points more of the valence edge, in one made the lowest empty state another band's, and moved the d states' centre up by up to 0.4 eV and the anion's p down by up to 0.6 in the five where those were compared, while another choice of orbitals often changes a share by 10 to 60% of itself."}, "notes": ["Our DFT code projects the states on free atoms' orbitals, made orthogonal by Löwdin's method, and our own script averages over energy, so counts and shares are approximate.", "A shell's centre is the mean energy of the middle 80% of its filled states, over all its element's atoms, and its marks are the means around their 10% and 90% points. Its count includes its share of the bonds, so a formally empty shell has one too.", "What a shell has below the lowest energy that is counted, as in the 2s bands of N, O and F, is left out, so its count can be short.", "Energies are from the valence-band top, and states are counted down to −12 eV. A shell may have gaps between its marks, so its centre is a mean and needn't be a level. Weight in a distant band can pull a mark far out, and the centre too.", "The U lowers the filled states of the shell that it acts on and raises the empty ones, so these figures depend on its size.", "The shares of the highest filled and the lowest empty state are means over any states that are degenerate with them. Those within 0.3 eV can differ, since a flatter band nearby can outweigh that state.", "The rest of the states lies in shells that aren't named, such as most elements' outer s, or in no orbital, as between the atoms. Most metals' empty p shells aren't projected on, so their neighbours' counts and shares take in part of that weight.", "The empty d shell of Sr is projected on for the shares, and not for the counts.", "The d shell of Sr is wide enough to take in part of the neighbours' states, so its weight in the filled states can be too high.", "The remaining notes are on the crystal's structure and ground state.", "In our tests on five chlorides and bromides, the gap in r²SCAN with a U was up to 1.5 eV too narrow. We have tested no fluoride, whose gap may be several eV too narrow.", "r²SCAN+U can choose the wrong magnetic order, or give one to a crystal that really has none."], "caution": "The crystal's structure or ground state is in some doubt; see the notes after the results.", "values": {"filled_shells": {"Mn 3d": {"electrons_per_atom": 4.6, "centre_eV": -3.22, "lower_mark_eV": -4.4, "upper_mark_eV": -0.2}, "F 2p": {"electrons_per_atom": 5.6, "centre_eV": -1.7, "lower_mark_eV": -3.7, "upper_mark_eV": -0.4}}, "shares_within_0.3_eV_of_the_valence_band_top_percent": {"F 2p": 65, "Mn 3d": 33, "Sr 4d": 1, "the rest": 2}, "shares_within_0.3_eV_of_the_conduction_band_bottom_percent": {"Mn 3d": 59, "F 2p": 36, "Sr 4d": 1, "the rest": 4}, "shares_of_the_highest_filled_state_percent": {"F 2p": 67, "Mn 3d": 32, "the rest": 1}, "shares_of_the_lowest_empty_state_percent": {"Mn 3d": 59, "F 2p": 32, "Sr 4d": 3, "the rest": 5}, "other_spins_edge_below_the_valence_band_top_eV": 0.32, "other_spins_edge_above_the_conduction_band_bottom_eV": 0.68, "top_and_bottom_have_opposite_spins": false}, "structure": {"cell": {"a": 5.235, "c": 14.668}, "sites": [["Sr", "3a", 0, 0, 0], ["Mn", "3b", 0, 0, 0.5], ["F", "18f", -0.0306, 0.2644, 0.5718]], "relaxed_in": "r²SCAN+U (U = 1.7 eV on Mn)", "starting_structure": "a calculated one, made by putting other elements into a structure from the Materials Project or the Crystallography Open Database and relaxing it with the learned potential PET-OMat"}, "ground_state": {"method": "r²SCAN+U", "program": "our DFT code", "energy_above_hull_meV_per_atom": 30, "magnetic_order": "ferromagnetic", "kind_of_order_is_decided_in_this_method": false}, "notes_on_the_results": {"notes": ["The remaining notes are on the crystal's structure and ground state.", "The crystal lies 30 meV per atom above another structure of this formula, one built by analogy with a form of SrCrF₆, in space group R-3m.", "The magnetic order is undecided, since the lowest states are too close to rank with confidence.", "The gap depends on the order: in r²SCAN+U and on the same k-points, another state, with opposed spins and no net moment, has a gap that is 0.10 eV wider."]}, "run_times": {"this_property": ["Our DFT code, r²SCAN+U single point with density of states, 2 runs (8 atoms, 6×6×6 k-mesh, 13×13×13 k-mesh for the density of states, spin-polarised): 35 to 38 s each on 16 vCPUs (AMD EPYC).", "Of these, the runs added for the analysis of the shells (methods run: r²SCAN+U) used 10 vCPU-minutes.", "Of these, the runs added for the analysis of the band edges (methods run: r²SCAN+U) used 9.3 vCPU-minutes.", "A calculation may also rest on runs that weren't added for it."]}}